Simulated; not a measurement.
{"formula": "RhGa3", "space_group": "P4_2/mnm", "property": "relaxed structure and ground state", "method": {"name": "PBE", "program": "VASP 6.6.1", "in_general": "The crystal is relaxed with density functional theory in VASP, a plane-wave PAW code, using PBE, a GGA functional, with spin. DFT starts from a learned potential's guess (PET-MAD or PET-OMat) where that lies near the starting structure, and from the starting structure too where the guess goes far. A few collinear magnetic orders are tried wherever a moment survives, and the relaxation keeps the starting symmetry unless such an order lowers it. All this is at 0 K, for perfectly ordered crystals, without zero-point energy, spin–orbit coupling, a Hubbard U or long-range dispersion forces. VASP gives the energies, forces and stresses, and our own optimiser moves the atoms and the cell, with the stress corrected for the finite cutoff."}, "structure": {"cell": {"a": 6.552, "c": 6.68}, "sites": [["Rh", "4f", 0.1596, 0.1596, 0], ["Ga", "4c", 0, 0.5, 0], ["Ga", "8j", 0.354, 0.354, 0.2529]], "relaxed_in": "PBE", "starting_structure": "a calculated one from the Materials Project", "before_relaxation": {"space_group": "P4_2/mnm", "cell": {"a": 6.484, "c": 6.594}, "sites": [["Rh", "4f", 0.1601, 0.1601, 0], ["Ga", "4c", 0, 0.5, 0], ["Ga", "8j", 0.3571, 0.3571, 0.2493]]}}, "values": {"volume_Å3_per_atom": 17.92, "density_g_per_cm3": 7.23, "formation_energy_eV_per_atom": -0.417, "band_gap_eV": 0.0, "magnetic_order": "none"}, "notes_on_the_results": {"notes": ["Relaxed RhGa₃: space group P4_2/mnm, 16 atoms in the primitive cell, 17.92 Å³ per atom, 7.23 g/cm³", "Neighbours: Rh has 8 Ga (2 at 2.46, 2 at 2.47 and 4 at 2.60 Å) and 1 Rh at 2.96 Å. Ga1 has 2 Rh at 2.46 Å (180° apart) and 8 Ga (4 at 3.00 and 4 at 3.02 Å). Ga2 has 3 Rh (1 at 2.47 and 2 at 2.60 Å) and 5 Ga (1 at 2.71, 2 at 3.00 and 2 at 3.02 Å).", "Formation energy: −0.417 eV per atom, from fcc Rh (space group Fm-3m) and α-Ga (space group Cmce).", "Magnetism: no moments survive from a start with parallel spins.", "Band gap (PBE): none, as the valence and conduction bands overlap, by at least 0.62 eV. The density of states at the Fermi level, averaged over about 0.1 eV, is 0.20 per eV per atom."]}, "run_times": {"this_calculation": ["VASP, PBE single point, 2 runs (16 atoms): 37 s (3×3×3 k-mesh, spin-polarised, light settings) and 67 s (150 k-points) on 32 vCPUs.", "The learned potential PET-OMat, finite-difference Hessian to precondition DFT's relaxation (16 atoms): 10 s on 4 vCPUs (Intel Xeon).", "VASP, PBE relaxation (16 atoms, 5×5×5 k-mesh, 5 steps): 4.0 min on 32 vCPUs (Intel Xeon).", "VASP, PBE single point with band energies (16 atoms, 150 k-points, bands at 229 k-points): 5.2 min on 32 vCPUs (Intel Xeon).", "Together these used 5.8 vCPU-hours."]}}